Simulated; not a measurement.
{"formula": "Sc2Fe2Si2C", "space_group": "C2/m", "property": "orbital make-up of the electronic states", "method": {"name": "r²SCAN, with Löwdin's projections of the states", "program": "our DFT code", "known_error": "In our tests on 61 crystals, our DFT code and VASP agreed within 0.05 eV on a centre and 1 point on a share nine times in ten, but another choice of orbitals often changes a share by 10 to 60% of itself, and typically moves a centre by 0.1 eV, or by 0.3 for an early metal's d and 0.7 for a metal's p."}, "notes": ["Our DFT code projects the states on free atoms' orbitals, made orthogonal by Löwdin's method, and our own script averages over energy, so counts and shares are approximate.", "A shell's centre is the mean energy of the middle 80% of its filled states, over all its element's atoms, and its marks are the means around their 10% and 90% points. Its count includes its share of the bonds, so a formally empty shell has one too.", "Energies are from the Fermi level, and states are counted down to −12 eV, or −17 for Sc 3d, Si 3p and C 2p. A shell may have gaps between its marks, so its centre is a mean and needn't be a level. Weight in a distant band can pull a mark far out, and the centre too.", "Densities of states are of both spins, and are converged to about 5%, except beside narrow peaks and in dips. Those at the Fermi level are averaged over about 0.1 eV, so beside a steep edge they take in its tail.", "The rest of the states lies in shells that aren't named, such as most elements' outer s, or in no orbital, as between the atoms. Most metals' empty p shells aren't projected on, so their neighbours' counts and shares take in part of that weight.", "The d shell of Sc is wide enough to take in part of the neighbours' states, so its weight in the filled states and at the Fermi level can be too high."], "caution": "The crystal's structure or ground state is in some doubt; see the notes after the results.", "values": {"filled_shells": {"Sc 3d": {"electrons_per_atom": 1.9, "centre_eV": -2.45, "lower_mark_eV": null, "upper_mark_eV": -0.3}, "Fe 3d": {"electrons_per_atom": 7.0, "centre_eV": -2.23, "lower_mark_eV": -4.6, "upper_mark_eV": -0.7}, "Si 3p": {"electrons_per_atom": 3.1, "centre_eV": -3.52, "lower_mark_eV": -6.3, "upper_mark_eV": -1.7}, "C 2p": {"electrons_per_atom": 3.3, "centre_eV": -4.24, "lower_mark_eV": -5.4, "upper_mark_eV": -2.3}}, "states_at_the_fermi_level_per_eV_per_atom": 0.36, "mean_states_per_eV_per_atom_in_ranges_from_the_fermi_level": {"−1.5 to 0 eV": 0.75, "−0.3 to 0 eV": 0.51, "0 to 0.3 eV": 0.41, "0 to 1.5 eV": 0.58}, "shares_at_the_fermi_level_percent": {"Fe 3d": 43, "Sc 3d": 34, "Si 3p": 11, "C 2p": 4, "the rest": 8}, "states_at_the_fermi_level_per_eV_per_atom_of_its_element": {"Sc 3d": 0.42, "Fe 3d": 0.53, "Si 3p": 0.14, "C 2p": 0.097}}, "structure": {"cell": {"a": 10.14, "b": 3.766, "c": 6.38, "beta": 128.71}, "sites": [["Sc", "4i", 0.441, 0, 0.7111], ["Fe", "4i", 0.2044, 0, 0.1009], ["Si", "4i", 0.1537, 0, 0.6996], ["C", "2a", 0, 0, 0]], "relaxed_in": "r²SCAN", "starting_structure": "a calculated one, made by putting other elements into a structure from the Materials Project or the Crystallography Open Database and relaxing it with the learned potential PET-OMat"}, "ground_state": {"method": "r²SCAN", "program": "our DFT code", "energy_above_hull_meV_per_atom": 0, "magnetic_order": "antiferromagnetic", "kind_of_order_is_decided_in_this_method": false}, "notes_on_the_results": {"notes": ["Part of Sc 3d lies far down, among the s bands, which pull its lower mark down to −7.3 eV, so that isn't given as a value.", "Within 1.5 eV of the Fermi level the density of states, per eV and atom and averaged over about 0.1 eV, is highest (1.22) at −1.30 eV. It stays above half of that from −1.78 to −0.63 eV, which reaches beyond those 1.5 eV. Within 1.5 eV of the Fermi level it is lowest (0.35) at +0.05 eV.", "The remaining notes are on the crystal's structure and ground state.", "The magnetic order is undecided, since the lowest states are too close to rank with confidence. DFT often gives a metal weak moments that the real one lacks, so this one's may not be real."]}, "run_times": {"this_property": ["Our DFT code, r²SCAN single point with density of states (14 atoms, 400 k-points, 2,527-point k-mesh for the density of states, spin-polarised): 4.0 min on 16 vCPUs (AMD EPYC)."]}}